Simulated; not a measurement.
{"formula": "NaCa2RhO4", "space_group": "Cmmm", "property": "refractive index and optical absorption", "method": {"name": "r²SCAN by independent particles, moved to HSE06's gap, without excitons, local fields, phonons or spin–orbit coupling", "program": "dft"}, "notes": ["If this gap lies between the filled and the empty d levels of Rh, excitations within that shell can absorb light far below it.", "The onsets share the error of HSE06's gap. In our tests on 13 compounds of Ru, Rh or Os without moments, to which it gave under 2.3 eV, HSE06's gap was always wider than the measured one, by 0.35 eV on average.", "Coordinates of k are in the reciprocal axes of the conventional cell.", "The remaining notes are on the crystal's structure and ground state.", "In our tests on compounds of Rh, Ir, Pd, Pt or Au with oxygen or a halogen, the gap in r²SCAN was typically 30 to 50% narrower than HSE06's, which may itself be too wide."], "caution": "Some of these results are doubtful; see the notes after them.", "structure": {"cell": {"a": 6.585, "b": 9.147, "c": 3.251}, "sites": [["Na", "2a", 0, 0, 0], ["Ca", "4f", 0.25, 0.25, 0.5], ["Rh", "2b", 0.5, 0, 0], ["O", "4h", 0.2912, 0, 0.5], ["O", "4i", 0, 0.2642, 0]], "relaxed_in": "r²SCAN", "starting_structure": "a calculated one, made by putting other elements into a structure from the Materials Project or the Crystallography Open Database and relaxing it with the learned potential PET-OMat"}, "values": {"refractive_index_at_long_wavelengths": 2.06, "electronic_permittivity": 4.26, "refractive_index_at_589_nm": 2.14, "refractive_index_at_589_nm_by_polarisation": {"along a": 2.05, "along b": 2.11, "along c": 2.24}, "birefringence_at_long_wavelengths": 0.151, "birefringence_at_589_nm": 0.184, "abbe_number": null, "onset_of_direct_absorption_at_1_per_μm_eV": 3.25, "onset_above_band_gap_eV": 0.51, "onset_of_direct_absorption_at_10_per_μm_eV": 3.88, "direct_absorption_at_589_nm_per_μm": 0, "efficiency_of_an_ideal_solar_cell_0.5_μm_thick_by_direct_absorption_percent": 2.1}, "ground_state": {"method": "r²SCAN", "program": "dft", "energy_above_hull_meV_per_atom": 28, "magnetic_order": "none"}, "notes_on_the_results": {"notes": ["The shift to HSE06's gap, of 1.43 eV, is probably set by d or f levels. It would then be false for the other transitions, and this spectrum far from the real one.", "Every transition is moved up by 1.43 eV, which makes the least direct gap 2.73 eV, as in HSE06. That is also its band gap.", "The transition across r²SCAN's least direct gap, at the zone-boundary point k = (0, 1, 0), is forbidden or nearly so: its Kane energy 2|p|²/m is under 0.01 eV. The first transition at that point whose mean Kane energy is 1 eV or more lies 2.63 eV higher.", "Direct absorption that is under 1 per μm, but can still matter in a thick piece, begins at the least direct gap of 2.73 eV.", "Some polarisation reaches 1 per μm at 3.17 eV, and at 3.47 eV all of them do, a spread of 0.30 eV. By axis, it is first reached at 3.41 eV along a, 3.17 eV along b and 3.47 eV along c. In between, the strongest absorption falls back to 1.8 per μm, at 3.46 eV.", "Up to 10 eV, the mean ε₂, smoothed by 0.1 eV, has peaks of 2.5 at 4.4 eV, 5.9 at 5.9 eV and 7.6 at 6.7 eV.", "The mean index rises by 0.0594 from 656 to 486 nm, for an Abbe number of 19.1, which doesn't count, since the crystal absorbs at or near those wavelengths.", "Sunlight (AM1.5G) offers 3.7 mA/cm² above the band gap of 2.73 eV, of which a film 500 nm thick on a mirror, with no reflection at its front, absorbs 0.9. With only the radiative loss of a perfect absorber with that gap, a film's efficiency would be 2.1%. That is as uncertain as the absorption near the edge.", "The shift exceeds the gap that it corrects, so the strength of the absorption near the edge is uncertain."], "on_the_method": {"known_error": "In our test on pyrite, in which so large a shift was set by d levels, this method put the edge of absorption over 1 eV too high."}}, "run_times": {"this_property": ["HSE06 single point with band energies (8 atoms, 128 k-points, bands at 1 k-point): 7 s on 16 vCPUs (AMD EPYC).", "r²SCAN single point with independent-particle optics (8 atoms, 180 k-points, 90-point k-mesh for the optics, 73 bands, k·p interpolation between the k-points): 35 s on 4 vCPUs (Intel Xeon).", "r²SCAN single point with independent-particle optics (8 atoms, 180 k-points, 1 k-point for the optics, 26 empty bands): 14 s on 4 vCPUs (Intel Xeon).", "Together these used 5.1 vCPU-minutes."]}}